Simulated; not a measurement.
{"formula": "Nb3Sn0.25Rh0.75", "space_group": "Pm-3n", "property": "random alloy", "of": {"alloy": "Nb3Sn1-xRhx", "x": 0.75}, "method": {"name": "r²SCAN on a special quasirandom cell of 64 atoms, at 0 K and without the entropy of mixing", "program": "The DFT code, and icet 4.0 for the arrangement", "known_error": "We have no test on such alloys, and in our tests on eight alloys of two metals, the mixing energy missed the measured or fitted one by 17 meV per atom on average, and by 48 in Cu–Au."}, "notes": ["The cell holds only 4 Sn atoms, so it is a rough stand-in for a random alloy.", "The distances are means over each shared site's 12 nearest atoms.", "The formation energy is relative to bcc Nb, fcc Rh and grey Sn.", "r²SCAN puts grey tin, the reference for Sn, about 0.1 eV per atom too far below white tin, the metal (against the real difference in Mehl et al., arXiv:2010.07168). So a metal's formation energy can be about 0.1 eV too high for each Sn atom, as our fit to measured intermetallics also finds, with a wide scatter. That changes its energy above the hull only where elemental Sn is a competing phase."], "structure": {"cell": {"a": 5.185}, "sites": [["Nb", "6c", 0.25, 0, 0.5], [{"Sn": 0.25, "Rh": 0.75}, "2a", 0, 0, 0]], "relaxed_in": "r²SCAN", "starting_structure": "one between the relaxed Nb3Sn and Nb3Rh, both begun in the structure of Nb3Sn, which is a measured one from the Crystallography Open Database"}, "values": {"mixing_energy_meV_per_atom": 13.0, "interaction_parameter_eV_per_shared_site": 0.277, "formation_energy_eV_per_atom": -0.28, "net_spin_moment_μB_per_atom": 0.0, "density_g_per_cm3": 9.18, "volume_Å3_per_atom": 17.43, "volume_above_vegards_law_percent": -0.1, "mean_nearest_neighbour_distances_Å": {"Nb–Sn": 2.94, "Nb–Rh": 2.89}}, "ground_state": {"method": "r²SCAN", "program": "dft", "energy_above_hull_meV_per_atom": 13}, "notes_on_the_results": {"notes": ["The mixing energy takes the end members on the cell's own k-points, and would be 13.2 meV per atom with them on their usual meshes. In our tests on small cells of metals, the k-points left errors of up to 4 meV per atom in the mixing energy.", "The cell's spins were started in the ferromagnetic order that was found for Nb3Sn. No other start was tried, so a lower state may exist, and a real alloy's spins may be disordered. The mixing energy is taken from each end member's own lowest state, which for Nb3Rh has no moments.", "The cell ended with next to no moment.", "The structure is the supercell's average, in Nb3Sn's symmetry, and the atoms lie up to 0.09 Å from its sites. A learned potential took the relaxation's first steps, and DFT finished it."]}, "run_times": {"this_property": ["The learned potential PET-MAD, first guess at the structure, which DFT may not use, 2 runs (8 atoms): 15 to 19 s each on 4 vCPUs (AMD EPYC).", "r²SCAN single point, 10 runs: from 4 s (8 atoms, 54 k-points, spin-polarised) to 36 s (16 atoms, 128 k-points, spin-polarised, light settings) on 4 vCPUs, summing to 2.3 min.", "r²SCAN relaxation (8 atoms, 256 k-points, spin-polarised, 4 steps): 30 s on 4 vCPUs (AMD EPYC 7R32).", "r²SCAN single point with band energies, 2 runs (8 atoms, 686 k-points, bands at 68 k-points, spin-polarised): 17 to 25 s each on 4 vCPUs.", "r²SCAN single point with density of states (8 atoms, 128 k-points, 1,024-point k-mesh for the density of states, spin-polarised): 12 s on 4 vCPUs (AMD EPYC 9R05).", "r²SCAN single point with density of states (8 atoms, 128 k-points, 1,024-point k-mesh for the density of states, spin-polarised): 6 s on 16 vCPUs (AMD EPYC).", "r²SCAN+SOC single point with density of states (8 atoms, 128 k-points, 1,024-point k-mesh for the density of states): 5.0 min on 4 vCPUs (Intel Xeon Platinum 8488C).", "r²SCAN single point, 11 runs: from 5 s (8 atoms, 256 k-points, light settings) to 76 s (8 atoms, 800 k-points, spin-polarised) on 4 vCPUs (AMD EPYC), summing to 3.4 min.", "r²SCAN single point (64 atoms, 100 k-points): 4.5 min on 16 vCPUs (AMD EPYC).", "r²SCAN relaxation (8 atoms, 250 k-points, 4 steps): 8 s on 4 vCPUs (AMD EPYC).", "r²SCAN relaxation, 2 runs (64 atoms, 45 k-points, spin-polarised, 5 steps): 8.3 to 9.7 min each on 16 vCPUs (AMD EPYC).", "r²SCAN single point with band energies (8 atoms, 500 k-points, bands at 78 k-points): 10 s on 4 vCPUs (AMD EPYC).", "The learned potential PET-OMat, relaxations of the shaken end members, with the choice of their supercell (64 atoms): 25 s on 4 vCPUs (AMD EPYC).", "icet and the learned potential PET-OMat, search for a special quasirandom structure, and its relaxation to start DFT from (64 atoms): 26 s on 4 vCPUs (AMD EPYC).", "Together these used 7.0 vCPU-hours.", "Of these, the runs added for a random alloy's supercell (methods run: a learned potential, r²SCAN) used 6.6 vCPU-hours.", "A calculation may also rest on runs that weren't added for it.", "Its runs, timed or not, include those on its pure end members."]}}